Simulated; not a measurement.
{"formula": "Ba4SnAs4", "space_group": "P4_2/nmc", "property": "dielectric response", "method": {"name": "r²SCAN perturbation theory for the field, and r²SCAN+rVV10 finite displacements for the vibrations, at 0 K", "program": "dft", "known_error": "In our tests against measurements, in r²SCAN, electronic permittivities of main-group and closed-shell compounds were typically 4% too high (65 crystals), and static ones under 20 were 4% off (85, mostly measured at room temperature)."}, "notes": ["In our tests on crystals that have gaps under 1.5 eV and no Pb or Bi, the electronic permittivity was up to 40% off.", "The indices and the reflectance, at normal incidence, hold well below the gap and above the vibrations, and the polarisability is by Clausius and Mossotti's relation. A single permittivity is a mean over directions, and the single index and the reflectance follow from the mean electronic permittivity. The principal indices are listed lowest first, and the birefringence is their spread.", "Tensors have x along a and y in the plane of a and b, and a Born tensor is that of the atom at its site's listed position, with a row for each direction of the field.", "The listed frequencies are harmonic, at Γ and transverse, with each degenerate set given once. Stability away from Γ wasn't calculated.", "The values leave out spin–orbit coupling."], "caution": "Some of these results are doubtful; see the notes after them.", "values": {"static_permittivity": 19.3, "electronic_permittivity": 8.6, "ionic_permittivity": 10.7, "refractive_index": 2.93, "principal_refractive_indices": [2.92, 2.94, 2.94], "birefringence": 0.02, "reflectance_below_the_gap": 0.242, "electronic_polarisability_Å3_per_formula_unit": 53.9, "static_permittivity_tensor": [[18.4, 0, 0], [0, 18.4, 0], [0, 0, 21.2]], "electronic_permittivity_tensor": [[8.64, 0, 0], [0, 8.64, 0], [0, 0, 8.52]], "born_charges_e": [{"site": "Ba", "mean": 2.61, "tensor": [[2.72, 0, 0], [0, 2.44, -0.04], [0, 0.8, 2.68]]}, {"site": "Sn", "mean": 2.29, "tensor": [[2.25, 0, 0], [0, 2.25, 0], [0, 0, 2.38]]}, {"site": "As", "mean": -3.19, "tensor": [[-2.4, 0, 0], [0, -3.89, -0.48], [0, -0.37, -3.27]]}], "infrared_active_frequencies_cm-1": [51, 62, 81, 94, 96, 108, 110, 134, 206, 215], "permittivity_that_each_adds": [0.11, 1.78, 0.33, 0.37, 3.67, 3.46, 0.03, 0.05, 0.76, 0.16], "other_optical_frequencies_cm-1": [45, 52, 54, 56, 60, 65, 69, 71, 80, 82, 86, 88, 89, 95, 100, 104, 105, 105, 105, 112, 114, 114, 120, 126, 188, 195, 206, 207], "highest_polar_longitudinal_frequency_cm-1": 224}, "structure": {"origin_choice": 2, "cell": {"a": 9.484, "c": 7.001}, "sites": [["Ba", "8g", 0.25, 0.0196, 0.571], ["Sn", "2a", 0.75, 0.25, 0.75], ["As", "8g", 0.25, 0.5197, 0.041]], "relaxed_in": "r²SCAN+rVV10", "starting_structure": "a calculated one from the Alexandria database"}, "ground_state": {"method": "r²SCAN+rVV10", "program": "dft", "energy_above_hull_meV_per_atom": 24, "magnetic_order": "none"}, "notes_on_the_results": {"notes": ["The least direct gap is only 0.49 eV in r²SCAN+rVV10, whose gaps are usually too narrow, so the electronic permittivity and the figures that grow with it may be too large. In our tests r²SCAN's ε∞ was 7% above measurement in GaAs, but 29% in Cu₂O, whose band edge has d states.", "Of the 10.7 that the ions add to the mean permittivity, 3.67 comes from the vibration at 96 cm⁻¹ (kinetic energy 62% As and 36% Ba), 3.46 from that at 108 cm⁻¹ (55% Ba and 42% As) and 1.78 from that at 62 cm⁻¹ (84% Ba). The lowest vibration that adds 0.1 or more is at 51 cm⁻¹ (51% Ba and 48% As), and adds 0.11. The polar vibrations' mean frequency, weighted by what each adds and taken over inverse squares, is 90 cm⁻¹.", "The lowest optical vibration's kinetic energy is 75% Ba and 25% As, and the highest one's 54% As and 41% Sn.", "The structure's symmetry forbids piezoelectricity.", "The remaining notes are on the crystal's structure and ground state.", "The crystal lies 24 meV per atom above another structure of this formula, one built by analogy with a form of Ba₄GeAs₄, in space group P-43n.", "In r²SCAN+rVV10, a gap as narrow as this crystal's is often half the real one, or less."]}, "run_times": {"this_property": ["r²SCAN+rVV10 finite-difference Γ-point phonons with their ground state (18 atoms, 72 k-points): 2.0 min on 16 vCPUs (AMD EPYC).", "r²SCAN DFPT permittivity and Born charges with their ground state (18 atoms, 72 k-points, further k-points of its own for the field's response): 2.2 min on 16 vCPUs (Intel Xeon).", "Together these used 67 vCPU-minutes."]}}